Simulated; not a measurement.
{"formula": "BaLa2CrN4", "space_group": "Cmcm", "property": "altermagnetism and spin splitting", "method": {"name": "r²SCAN", "program": "dft", "known_error": "Its classing of a given order agreed with a second analysis for all 137 antiferromagnets in our tests, so it is as sure as the calculated order and structure."}, "notes": ["The remaining notes are on the crystal's structure and ground state.", "r²SCAN can give a metal moments that are too large, or that the real one lacks, and can choose the wrong order."], "caution": "The crystal's structure or ground state is in some doubt; see the notes after the results.", "structure": {"cell": {"a": 3.608, "b": 12.629, "c": 12.374}, "sites": [["Ba", "4c", 0, 0.093, 0.25], ["La", "8f", 0, 0.3687, 0.0414], ["Cr", "4c", 0, 0.8216, 0.25], ["N", "4a", 0, 0, 0], ["N", "4c", 0, 0.3916, 0.25], ["N", "8f", 0, 0.2585, 0.6311]], "relaxed_in": "r²SCAN", "starting_structure": "a calculated one from the Alexandria database"}, "values": {"is_altermagnet": false, "largest_spin_moment_within_a_sphere_μB": 1.32}, "ground_state": {"method": "r²SCAN", "program": "dft", "energy_above_hull_meV_per_atom": 90, "magnetic_order": "antiferromagnetic"}, "notes_on_the_results": {"notes": ["In the calculated order, spins are parallel out to 3.61 Å, and opposed in all of the Cr–Cr pairs at 6.57 Å and in all at 6.69 Å. The real crystal's pattern can be another.", "It isn't an altermagnet, since a translation takes one spin's atoms to the other's, which makes the two spins' bands the same at every k-point. None of the orders that were searched is one.", "The remaining notes are on the crystal's structure and ground state.", "The ground state's bands, in r²SCAN, touch or overlap only slightly, and that functional can close a real gap."]}}